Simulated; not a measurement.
{"material": "Cu(001) on ZrC(001) (rock salt structure)", "family": "metal films on conducting carbides and nitrides", "design": {"metal": "Cu(001)", "substrate": "ZrC(001)"}, "interface": "Cu(001) on ZrC(001) (rock salt structure)", "metal_structure": "fcc", "model": "A clean film on a clean face, at 0 K. It is strained to a common cell with at least six of its atoms to a layer, and never to a smaller one or a multiple of that, even where the two lattices match, so it usually meets the face at many different sites. The work of adhesion is the work to part them, or twice the metal's surface energy if that is less. The contact angle follows from it by the Young–Dupré equation.", "method": "r²SCAN+rVV10 with PAW at 450 eV, in the DFT code. The learned potential PET-MAD searched for the face's reconstruction and the film's placing, and DFT relaxed the lowest that it found, with the ceramic's lower half held and the film's outer layers rigid. There is no dipole correction. Each material's crystal and surface energy, and an insulator's band edges, were calculated once beforehand, and aren't among this design's timed runs.", "check_against_measurements": {"summary": "The work of adhesion was compared with published wetting, mostly read at second hand (Samsonov 1980, Xiao 1996, Nicholas 1998, Frage 2002, and others). Nearly all is of liquid drops, whose works were divided by 0.78, the median ratio of the liquids' measured tensions to the calculated surface energies. Only six pairs on these crystals were scored, too few for a verdict. Changes between Ag, Cu, Co and Ni on TiN were 0.89 J/m² off, against 1.68 for predicting none. The one change of substrate was 2.7 J/m² off, against a single doubtful angle for Co on ZrN, so the least change is supported only for a change of metal. On TiN and TiC, Ag, Cu, Co and Sn came out 0.5 to 1.2 J/m² too high. Pairs that reacted in the laboratory or were disputed were left out, though some are allowed here, such as Co on TiC. The angle was not scored, and the height is unchecked. Those six are all on the rock salt structure. Two that were found later, Cu on Mo₂C and Ag on Ti₂SnC, were missed by 0.1 and 0.2 J/m². The second was calculated to wet fully, so its value is just twice silver's surface energy. The other structures are unchecked, as are films of Sb, Bi and compounds.", "properties": {"work of adhesion": {"bar": "missed, with an error in a change of 1.30 J/m² where at most 0.45 was allowed, on 4 independent changes where 8 were needed", "least_change_taken_as_resolved": "1.5 J/m²"}}}, "work_of_adhesion_J_per_m2": 2.5, "work_to_part_J_per_m2": 2.5, "work_to_part_before_sides_relax_J_per_m2": 3.14, "work_to_part_by_PET_MAD_J_per_m2": 2.07, "given_back_as_sides_relax_J_per_m2": {"film": 0.63, "ceramic": 0.02}, "contact_angle_degrees": 76, "metal_surface_energy_J_per_m2": 2.02, "ceramic_surface_energy_mean_of_both_faces_J_per_m2": 2.0, "first_layer_above_highest_ceramic_atom_angstrom": 2.24, "first_layer_to_nearest_ceramic_atom": {"Cu–Zr": {"least_angstrom": 2.68, "mean_angstrom": 2.79, "film_atoms": 9, "film_atoms_near_the_least": 8, "near_means_within_angstrom": 0.35}, "Cu–C": {"least_angstrom": 2.02, "mean_angstrom": 2.54, "film_atoms": 9, "film_atoms_near_the_least": 5, "near_means_within_angstrom": 0.35}}, "in_the_top_angstrom_of_a_cell_of_the_bare_face": "1 C and 1 Zr", "area_angstrom2": 55.3, "film_principal_strains": [-0.0156, -0.0156], "angle_as_laid_between_film_shortest_in_plane_bond_and_face_shortest_repeat_degrees": 26.6, "k_mesh": [4, 4, 1], "structure_relaxed_by_PET_MAD": {"cell_angstrom": [[3.326, 6.651, 0.0], [-6.651, 3.326, 0.0], [0.0, 0.0, 25.904]], "elements": ["Zr", "Zr", "Zr", "Zr", "Zr", "C", "C", "C", "C", "C", "Zr", "Zr", "Zr", "Zr", "Zr", "C", "C", "C", "C", "C", "Zr", "Zr", "Zr", "Zr", "Zr", "C", "C", "C", "C", "C", "Zr", "Zr", "Zr", "Zr", "Zr", "C", "C", "C", "C", "C", "Cu", "Cu", "Cu", "Cu", "Cu", "Cu", "Cu", "Cu", "Cu", "Cu", "Cu", "Cu", "Cu", "Cu", "Cu", "Cu", "Cu", "Cu", "Cu", "Cu", "Cu", "Cu", "Cu", "Cu", "Cu", "Cu", "Cu", "Cu", "Cu", "Cu", "Cu", "Cu", "Cu", "Cu", "Cu", "Cu"], "positions_angstrom": [[-1.663, 4.988, 5.564], [-1.663, 8.314, 5.564], [-4.988, 4.988, 5.564], [1.663, 4.988, 5.564], [-1.663, 1.663, 5.564], [-3.325, 3.324, 5.5], [-3.325, 6.65, 5.5], [-3.325, 9.976, 5.5], [0.0, 3.324, 5.5], [0.0, 6.65, 5.5], [-3.326, 3.326, 7.834], [-3.326, 6.651, 7.834], [0.0, 0.0, 7.834], [0.0, 3.326, 7.834], [0.0, 6.651, 7.834], [-1.663, 4.988, 7.834], [-1.663, 8.314, 7.834], [-4.988, 4.988, 7.834], [1.663, 4.988, 7.834], [-1.663, 1.663, 7.834], [-1.666, 4.988, 10.172], [-1.662, 8.321, 10.173], [-4.985, 4.99, 10.182], [1.667, 4.983, 10.173], [-1.654, 1.666, 10.173], [-3.322, 3.325, 10.212], [-3.326, 6.65, 10.212], [0.004, -0.004, 10.212], [0.0, 3.321, 10.212], [0.002, 6.649, 10.168], [-3.324, 3.318, 12.468], [-3.313, 6.649, 12.469], [-3.328, 9.98, 12.467], [0.007, 3.334, 12.468], [0.006, 6.651, 12.392], [-1.662, 5.009, 12.523], [-1.636, 8.317, 12.526], [-4.984, 4.988, 12.541], [1.645, 4.984, 12.521], [-1.655, 1.64, 12.523], [0.468, 10.265, 15.127], [2.892, 9.671, 15.129], [-1.655, 11.632, 14.58], [-1.202, 8.1, 14.505], [1.468, 7.854, 14.504], [-3.021, 9.516, 15.123], [1.874, 12.093, 14.505], [4.546, 11.84, 14.501], [-0.289, 13.743, 15.131], [0.039, 12.082, 16.764], [2.274, 11.148, 16.834], [4.55, 9.985, 16.769], [-1.195, 9.946, 16.763], [1.086, 8.792, 16.837], [3.317, 7.848, 16.764], [-2.131, 7.71, 16.834], [0.017, 6.646, 16.324], [2.162, 5.57, 16.836], [0.571, 10.522, 18.623], [2.788, 9.414, 18.623], [-1.646, 11.631, 18.623], [-0.538, 8.306, 18.623], [1.679, 7.197, 18.623], [-2.755, 9.414, 18.623], [1.679, 12.74, 18.623], [3.896, 11.631, 18.623], [-0.538, 13.848, 18.623], [0.017, 12.185, 20.404], [2.234, 11.077, 20.404], [4.451, 9.968, 20.404], [-1.092, 9.968, 20.404], [1.125, 8.86, 20.404], [3.342, 7.751, 20.404], [-2.2, 7.751, 20.404], [0.017, 6.643, 20.404], [2.234, 5.534, 20.404]]}, "structure_relaxed_by_DFT": {"cell_angstrom": [[3.326, 6.651, 0.0], [-6.651, 3.326, 0.0], [0.0, 0.0, 25.904]], "elements": ["Zr", "Zr", "Zr", "Zr", "Zr", "C", "C", "C", "C", "C", "Zr", "Zr", "Zr", "Zr", "Zr", "C", "C", "C", "C", "C", "Zr", "Zr", "Zr", "Zr", "Zr", "C", "C", "C", "C", "C", "Zr", "Zr", "Zr", "Zr", "Zr", "C", "C", "C", "C", "C", "Cu", "Cu", "Cu", "Cu", "Cu", "Cu", "Cu", "Cu", "Cu", "Cu", "Cu", "Cu", "Cu", "Cu", "Cu", "Cu", "Cu", "Cu", "Cu", "Cu", "Cu", "Cu", "Cu", "Cu", "Cu", "Cu", "Cu", "Cu", "Cu", "Cu", "Cu", "Cu", "Cu", "Cu", "Cu", "Cu"], "positions_angstrom": [[-1.663, 4.988, 5.564], [-1.663, 8.314, 5.564], [-4.988, 4.988, 5.564], [1.663, 4.988, 5.564], [-1.663, 1.663, 5.564], [-3.325, 3.324, 5.5], [-3.325, 6.65, 5.5], [-3.325, 9.976, 5.5], [0.0, 3.324, 5.5], [0.0, 6.65, 5.5], [-3.326, 3.326, 7.834], [-3.326, 6.651, 7.834], [0.0, 0.0, 7.834], [0.0, 3.326, 7.834], [0.0, 6.651, 7.834], [-1.663, 4.988, 7.834], [-1.663, 8.314, 7.834], [-4.988, 4.988, 7.834], [1.663, 4.988, 7.834], [-1.663, 1.663, 7.834], [-1.667, 4.984, 10.165], [-1.666, 8.318, 10.165], [-4.988, 4.988, 10.176], [1.668, 4.983, 10.165], [-1.658, 1.666, 10.165], [-3.323, 3.328, 10.192], [-3.328, 6.653, 10.192], [0.004, -0.003, 10.192], [-0.001, 3.322, 10.192], [0.001, 6.65, 10.157], [-3.329, 3.316, 12.471], [-3.316, 6.646, 12.472], [-3.333, 9.98, 12.471], [0.005, 3.333, 12.472], [0.002, 6.649, 12.386], [-1.663, 5.011, 12.505], [-1.637, 8.315, 12.505], [-4.986, 4.987, 12.522], [1.64, 4.985, 12.504], [-1.659, 1.637, 12.504], [0.465, 10.273, 15.088], [2.884, 9.663, 15.091], [-1.653, 11.634, 14.537], [-1.198, 8.113, 14.479], [1.47, 7.854, 14.478], [-3.013, 9.519, 15.088], [1.865, 12.094, 14.48], [4.538, 11.832, 14.479], [-0.297, 13.75, 15.091], [0.034, 12.095, 16.711], [2.269, 11.14, 16.789], [4.536, 9.992, 16.713], [-1.187, 9.946, 16.71], [1.083, 8.8, 16.791], [3.317, 7.842, 16.713], [-2.145, 7.713, 16.79], [0.01, 6.646, 16.265], [2.166, 5.575, 16.79], [0.568, 10.523, 18.55], [2.785, 9.415, 18.55], [-1.65, 11.632, 18.55], [-0.541, 8.306, 18.55], [1.676, 7.198, 18.55], [-2.758, 9.415, 18.55], [1.676, 12.74, 18.55], [3.893, 11.632, 18.55], [-0.541, 13.849, 18.55], [0.013, 12.186, 20.331], [2.23, 11.078, 20.331], [4.447, 9.969, 20.331], [-1.095, 9.969, 20.331], [1.122, 8.861, 20.331], [3.339, 7.752, 20.331], [-2.204, 7.752, 20.331], [0.013, 6.644, 20.331], [2.23, 5.535, 20.331]]}, "run_times": ["search of a film's placings with PET-MAD (76 atoms): 68 s on 16 vCPUs (AMD EPYC).", "r²SCAN+rVV10 relaxation of a slab, 5 runs (36 to 76 atoms): 29 to 502 s each on 16 vCPUs (AMD EPYC, Intel Xeon)."]}